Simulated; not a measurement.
{"what": "the O 1s and Mo 3d XPS lines at a defect", "defect": "a vacancy of Mo", "place": "in the electrode's outer plane at interface 1", "stack": "amorphous Al₂O₃ between Mo(110) electrodes with 6.2 more O per nm²", "series": ["XPS lines: The electrode's outermost Mo site at interface 1, in a stack of amorphous Al₂O₃ between Mo(110) electrodes with 6.2 more O per nm², by what takes it"], "model": "The clean cell has 259 atoms and an area of 112 Å², with sides of 10.3 and 10.9 Å. It repeats the electrode and the oxide with no vacuum, so it's a shorted capacitor with two interfaces, whose outer planes of metal are 19.3 Å apart. The electrode is 5 atomic planes of bcc Mo(110). It has r²SCAN's lattice. The oxide has 7 O atoms beyond its formula for each interface. So thin a glass lies partly in layers along the electrodes. The learned potential PET-MAD melted the oxide and cooled it over 19 ps to its bulk's density, with springs that kept the electrode whole and the layers from mixing. r²SCAN took one of 3 such stacks, in which less space charge was frozen than in the lowest, tried 14 local disturbances on it (none of the last round lowered it by over 0.06 eV), and relaxed its atoms and period. It is one model, and a real interface has many structures. A barrier comes from a straight line through the oxide's inner potentials, extended towards the metal, though in a glass they can bend. ", "method": "XPS binding energies by ΔSCF in VASP 6.6.1, with plane waves to 420 eV and PAW potentials, in the meta-GGA r²SCAN, the meta-GGA LAK and the GGA PBEsol, each self-consistent. A binding energy is the total energy with one core electron taken from one atom, less the ground state's, with the atoms held. The valence electrons relax about the hole. The hole is spherical and has no spin, and the other core electrons are frozen, so there are no multiplets, spin–orbit splittings, satellites or widths. The structures were relaxed beforehand in our DFT code's r²SCAN. The runs have the one k-point (¼, ¼, 0), 0.2 eV of Gaussian smearing and no spin. The electron goes to the Fermi level, so the cell stays neutral. The hole's periodic images are removed by this study's own model of a Gaussian charge between grounded plates, with the oxide's calculated optical permittivity. The metal's electrons screen the hole, partly on its own atom, whose gain is counted in the bands within about 1 eV of the Fermi level. Holes are made only in the metal and within about 5.5 Å of it, since in so small a cell a further one and its images can pull the oxide's conduction band down to the Fermi level. The defect has the lowest form that a search found near its site, from starts that were built by rule or proposed by learned potentials. It's named as it was built, and its bonds show what it became. Only a few of the added and near atoms have a hole. Most near ones were picked for a bond to an added atom or for the largest change of their potential in our DFT code, so they aren't typical. The Fermi level sets its charge. Its own images are removed by that model too, with the static permittivity and a charge that is fitted to the far atoms' levels. The PAW files are Al_GW, Mo_sv and O. Where mixing didn't settle, a run went on by direct minimisation, and any error from FEXCP is that first try's.", "known_errors": "Against measurements, this study's HSE06 values (r²SCAN's at metals) were off on average by 0.32 eV (28.4%) in 55 shifts of atoms at interfaces or defects (with the right sign in 50 of the 51 of 0.3 eV or more), 0.33 eV (12.1%) in 16 shifts between layers (with the right sign in 16 of the 16 of 0.3 eV or more) and 0.42 eV (42% of a typical shift of 1 eV) in 38 lines counted from another element's or from a metal's Fermi level. Our marks are 25% with nine right signs in ten for each of the first two groups, and 0.5 eV for the third. By those, the first misses. Without GeO₂'s values, whose miss led us to change Ge's PAW file, the first group was 0.29 eV (26.6%) off, and the first misses. 49 more measured values have no calculated one. A measured peak's assignment to a bonding is itself often inferred, and some were measured on another shell, as Ga's and Ge's 3d. Of the shifts in the first two groups, O's 12 were 0.50 eV (32.1%) off. As a test of the frozen core, HSE06's shifts between gas molecules were set against all-electron ΔSCF in PySCF: O 1s was, on average over 15 shifts, 0.02 eV (1%) off; Mo 3d was, in one shift, 0.33 eV (7%) too large. The oxide's binding energies include this model's interface dipole, and are probably too high: against 18 measurements, such stacks' barriers for electrons in our DFT code's HSE06 were 0.8 eV off on average (25%) with oxidised interfaces and 1.3 eV (42%) with stoichiometric ones, mostly too low. In r²SCAN, in two stacks on Ru, a 4 × 4 mesh of k-points lowered the metal's line by 0.12 to 0.13 eV, which can be most of a metal atom's shift, and six of the oxide's by up to 0.06 eV (6% of a shift of 1 eV). In four stacks, twice the area moved eight of the oxide's lines by −0.07 to +0.12 eV. It raised most those whose hole draws part of an electron into the oxide, as happens where the barrier is low. ", "conventions": "A shift is positive where the binding energy is higher, and counts from a layer's mean line in the clean stack: O 1s from that of the amorphous Al₂O₃ and Mo 3d from that of the electrode. A mean line is that of the layer's regular inner atoms, with their mean initial state and the mean screening of up to three of them. In the oxide they are those 3 to 5.5 Å from the metal, which screens them more than it would a thick film, and so unevenly that this zero is uncertain by a few tenths of an eV. A shift's initial-state part is that of the core's Kohn–Sham level in the ground state, and its final-state part is the rest, which comes from how the hole is screened. Each binding energy is calculated as a difference from the same line in a gas, and put on an absolute scale by the measured O 1s at 539.9 eV in H₂O (as given in Huang, J. Chem. Theory Comput., 20, 7990, 2024) and Mo 3d₅/₂ at 233.9 eV in Mo(C₅H₅)₂H₂ (as given in Wiebelhaus, Inorg. Chem.). A shift uses no measured value. Bader charges are our DFT code's, in r²SCAN, without the hole. Atoms keep their numbers in the clean stack. A depth counts from the plane that divides two layers, which an interface's own atoms can lie on either side of. Added atoms follow the last. A change is an atom's binding energy with the defect, less its own in the clean stack. Places in Å count from the defect's centre, with z across the layers.", "mean_lines_of_the_clean_stack": [{"line": "Mo 3d", "layer": "electrode", "inner_atoms": 16, "of_which_a_hole_counts_in_the_mean": 1, "shift_eV": "the zero", "Mo 3d₅/₂ binding energy from the Fermi level, eV": {"r²SCAN": 228.07, "LAK": 228.12, "PBEsol": 228.13}, "standard_deviation_of_their_initial_state_shifts_in_PBEsol_eV": 0.01}, {"line": "O 1s", "layer": "amorphous Al₂O₃", "inner_atoms": 34, "of_which_a_hole_counts_in_the_mean": 3, "shift_eV": "the zero", "O 1s binding energy from the Fermi level, eV": {"r²SCAN": 531.95, "LAK": 531.96, "PBEsol": 531.96}, "standard_deviation_of_their_initial_state_shifts_in_PBEsol_eV": 0.45, "part of the line that is screening by the other layers, in the continuum model, eV": -0.55}], "the_same_atoms_in_the_clean_stack": [{"atom": "O163", "place": "2.6 Å into the amorphous Al₂O₃ from the electrode's outer plane at interface 1", "bonds_angstrom": {"Al197": 1.726, "Al201": 1.779, "Mo72": 2.377}, "bond_angles_degrees": [101, 118, 135], "bader_charge": -1.63, "O 1s shift, eV": {"r²SCAN": -1.01, "LAK": -1.03, "PBEsol": -0.93}, "parts_of_PBEsol's_shift_eV": {"initial_state": -0.29, "final_state": -0.64}, "O 1s binding energy from the Fermi level, eV": {"r²SCAN": 530.94, "LAK": 530.93, "PBEsol": 531.03}, "its_gain_of_electrons_with_the_hole_in_r²SCAN": -0.01}, {"atom": "Mo73", "place": "in the electrode's outer plane at interface 1", "bonds_angstrom": {"O216": 2.066, "O193": 2.144, "Mo69": 2.65, "Mo61": 2.654, "Mo56": 2.688, "Mo72": 2.727, "Mo60": 3.027, "Mo68": 3.121, "Mo57": 3.217}, "bader_charge": 0.48, "Mo 3d shift, eV": {"r²SCAN": 0.18, "LAK": 0.17, "PBEsol": 0.17}, "parts_of_PBEsol's_shift_eV": {"initial_state": 0.24, "final_state": -0.07}, "Mo 3d₅/₂ binding energy from the Fermi level, eV": {"r²SCAN": 228.25, "LAK": 228.29, "PBEsol": 228.29}}, {"atom": "O216", "place": "1.4 Å outside the electrode's outer plane at interface 1", "bonds_angstrom": {"Al131": 1.869, "Mo77": 2.065, "Mo73": 2.066, "Mo72": 2.288}, "bader_charge": -1.34, "O 1s shift, eV": {"r²SCAN": -1.11, "LAK": -1.28, "PBEsol": -0.86}, "parts_of_PBEsol's_shift_eV": {"initial_state": 0.69, "final_state": -1.55}, "O 1s binding energy from the Fermi level, eV": {"r²SCAN": 530.84, "LAK": 530.68, "PBEsol": 531.09}}], "with_the_defect": [{"place": "0.3 Å outside the electrode's outer plane at interface 1", "broken_bonds_angstrom": {"Mo76–O247": 2.64}, "atoms_with_a_hole": [{"atom": "O163", "which": "2.5 Å from the defect's centre", "place": "2.6 Å into the amorphous Al₂O₃ from the electrode's outer plane at interface 1", "bonds_angstrom": {"Al197": 1.685, "Al201": 1.72}, "bond_angles_degrees": [141], "bader_charge": -1.68, "O 1s shift, eV": {"r²SCAN": -1.74, "LAK": -1.71, "PBEsol": -1.67}, "parts_of_PBEsol's_shift_eV": {"initial_state": -1.46, "final_state": -0.21}, "O 1s binding energy from the Fermi level, eV": {"r²SCAN": 530.21, "LAK": 530.25, "PBEsol": 530.29}, "its_gain_of_electrons_with_the_hole_in_r²SCAN": 0.0, "change_eV": {"r²SCAN": -0.73, "LAK": -0.67, "PBEsol": -0.74}, "parts_of_PBEsol's_change_eV": {"initial_state": -1.17, "final_state": 0.43}}, {"atom": "Mo73", "which": "2.9 Å from the defect's centre", "place": "in the electrode's outer plane at interface 1", "bonds_angstrom": {"O216": 2.062, "O193": 2.231, "Mo61": 2.599, "Mo69": 2.624, "Mo74": 2.632, "Mo56": 2.702, "Mo60": 3.067, "Mo57": 3.16, "Mo68": 3.254}, "bader_charge": 0.49, "Mo 3d shift, eV": {"r²SCAN": 0.06, "LAK": 0.04, "PBEsol": 0.04}, "parts_of_PBEsol's_shift_eV": {"initial_state": 0.15, "final_state": -0.11}, "Mo 3d₅/₂ binding energy from the Fermi level, eV": {"r²SCAN": 228.13, "LAK": 228.16, "PBEsol": 228.16}, "change_eV": {"r²SCAN": -0.13, "LAK": -0.13, "PBEsol": -0.13}, "parts_of_PBEsol's_change_eV": {"initial_state": -0.09, "final_state": -0.04}}, {"atom": "O216", "which": "2.5 Å from the defect's centre", "place": "1.3 Å outside the electrode's outer plane at interface 1", "bonds_angstrom": {"Al131": 1.806, "Mo77": 1.972, "Mo73": 2.062}, "bond_angles_degrees": [88, 106, 114], "bader_charge": -1.32, "O 1s shift, eV": {"r²SCAN": -1.83, "LAK": -1.95, "PBEsol": -1.59}, "parts_of_PBEsol's_shift_eV": {"initial_state": -0.06, "final_state": -1.53}, "O 1s binding energy from the Fermi level, eV": {"r²SCAN": 530.12, "LAK": 530.01, "PBEsol": 530.37}, "change_eV": {"r²SCAN": -0.72, "LAK": -0.67, "PBEsol": -0.73}, "parts_of_PBEsol's_change_eV": {"initial_state": -0.76, "final_state": 0.03}}], "near_atoms_angstrom": {"O216": [-2.06, -0.77, 1.09], "O163": [0.51, 0.31, 2.38], "O165": [1.48, -1.88, 0.97], "Mo68": [-0.24, 2.59, -0.28], "Mo79": [2.71, -0.62, -0.29], "Mo55": [1.11, 0.97, -2.43], "Mo73": [-2.78, 0.56, -0.32], "Mo60": [-1.27, -1.13, -2.39], "Mo76": [0.04, -3.02, -0.24], "Al201": [1.33, -1.17, 2.67], "Mo77": [-2.37, -2.22, -0.21], "Mo59": [1.32, -1.71, -2.45], "Mo75": [2.36, 2.26, -0.33], "Mo56": [-1.49, 1.58, -2.47], "O215": [-0.36, 2.98, 1.79], "Al197": [0.45, 1.91, 2.93], "O250": [3.34, 1.07, 1.08]}, "PBEsol's initial-state changes of the near atoms' lines, with no hole, eV": {"O216 1s": -0.76, "O163 1s": -1.17, "O165 1s": -0.27, "Mo68 3d": 0.07, "Mo79 3d": 0.18, "Mo55 3d": -0.09, "Mo73 3d": -0.09, "Mo60 3d": -0.09, "Mo76 3d": -0.09, "Al201 2p": -0.39, "Mo77 3d": -0.01, "Mo59 3d": -0.08, "Mo75 3d": -0.13, "Mo56 3d": -0.09, "O215 1s": -0.14, "Al197 2p": -0.5, "O250 1s": -0.06}}], "agreement_of_the_functionals_on_the_changes": {"margin": 0.1, "all methods": {"on_each_atom's_sign": {"agree": 3, "disagree": 0}, "on_each_pair's_order": {"agree": 2, "disagree": 0, "too_close_to_tell": 1}}, "LAK against r²SCAN": {"on_each_atom's_sign": {"agree": 3, "disagree": 0}, "on_each_pair's_order": {"agree": 2, "disagree": 0, "too_close_to_tell": 1}, "mean_difference": 0.0367, "mean_absolute_difference_as_percent_of_the_mean_size": 7.0, "mean_absolute_difference_in_changes_between_atoms_as_percent_of_their_mean_size": 10.0}, "PBEsol against r²SCAN": {"on_each_atom's_sign": {"agree": 3, "disagree": 0}, "on_each_pair's_order": {"agree": 2, "disagree": 0, "too_close_to_tell": 1}, "mean_difference": -0.00667, "mean_absolute_difference_as_percent_of_the_mean_size": 1.3, "mean_absolute_difference_in_changes_between_atoms_as_percent_of_their_mean_size": 1.7}}, "median minutes for one hole on 32 CPUs, with each functional starting from the last one's orbitals": {"PBEsol": 8.3, "r²SCAN": 5.2, "LAK": 4.9}, "run_times": ["single points of the ground state in VASP, in PBEsol, then r²SCAN, then LAK, 2 runs (258 to 259 atoms): 910 to 1,411 s each on 32 vCPUs (AMD EPYC).", "single points with a core hole in VASP, in PBEsol, then r²SCAN, then LAK, 10 runs (258 to 259 atoms): 802 to 1,702 s each on 32 vCPUs (AMD EPYC, Intel Xeon)."]}